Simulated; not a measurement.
{"material": "amorphous SiO₂/largely crystalline HfO₂ with an oxide layer of 75% Nd and 25% Dy", "family": "dipole layers between amorphous silica and largely crystalline hafnia", "design": {"dopant": "Dy", "codopant": "Nd", "share": 75}, "added_cations_1e14_per_cm2": {"Dy": 1.81, "Nd": 5.44}, "method": "Learned potentials made this structure. NEP89 quenched the two films, and PET-MAD relaxed them, and then, with every mass set to 25 u, melted the middle of the stack at 5000 K, held it at 3200 K for 4.5 ps, cooled it to 1400 K in 9 ps and then to 100 K, and relaxed it. r²SCAN in our DFT code at 500 eV (PAW, Γ point, dipole correction) then relaxed it for up to 12 steps, towards 0.12 eV/Å. Atoms tagged 0 stayed where the potentials put them, and those tagged 2 moved as one body. The undoped stacks' and crystalline oxides' values were calculated beforehand in our DFT code, with the same PAW files. A threshold shift is the vacuum step of a blank, which is the same stack with a layer of HfO₂, less this stack's. The learned potential is poor for open 4f shells, so it melted Y in place of Dy, and only the DFT relaxation tells the two apart. There Dy is trivalent, with its 4f electrons held in the core, so their levels are left out of the gap. The learned potential is poor for open 4f shells, so it melted La in place of Nd, and only the DFT relaxation tells the two apart. There Nd is trivalent, with its 4f electrons held in the core, so their levels are left out of the gap.", "check_against_measurements": "This method missed its check: for six elements, differences between mean shifts were 0.32 V off, where 0.25 was allowed and predicting no change gives 0.44. That supports a large change's direction, and not its size. The other quantities are unchecked. Measured with Dy alone, in other stacks: about −0.25 V from a 1 nm cap, of which an unknown share reached the interface (Van Elshocht et al., Journal of Vacuum Science and Technology B 27, 209, 2009). No measured shift was compared for Nd.", "limits": "There is no silicon channel, gate metal or fixed charge, and the layer was put at the interface by hand. The potentials have no explicit long-range electrostatics. PET-MAD's energies favour large dipoles more than r²SCAN's do, so it probably exaggerates differences between layers. The slab's free faces can set its gap. The melt's height is fixed by an assumed volume for each oxide, which the added thickness mostly repeats.", "note": "This is one small glass. Its step scatters from glass to glass by 0.6 to 1.2 V, depending on the layer, so only the mean of many is a prediction. A state's shares are as our DFT code divides it among the atoms, and another division would give other shares.", "caution": "Some of these results are doubtful; see the notes after them.", "zero_of_the_shifts": "The blank only adds HfO₂ to HfO₂, which should shift nothing, yet its vacuum step lies 0.26 ± 0.05 V from that of the stack with no layer, for an unknown cause. So the zero of these shifts is unsure by about that much, and those from the blank were mostly more negative than the measured ones.", "threshold_shift_of_all_cells_V": {"mean": -0.584, "standard_error": 0.072, "cells": 128, "mean_from_the_stack_with_no_layer": -0.319}, "r2SCAN": {"vacuum_step_hafnia_less_silica_eV": -0.774, "slab_gap_eV": 4.175, "highest_filled_state_shares": {"O": 0.95, "Si": 0.0, "Hf": 0.02, "Nd": 0.04, "Dy": 0.0}, "lowest_empty_state_shares": {"O": 0.56, "Si": 0.05, "Hf": 0.09, "Nd": 0.28, "Dy": 0.02}, "threshold_shift_V": -0.688, "largest_force_left_eV_per_angstrom": 0.089, "dopants": {"Dy": {"effective_coordination_number": 4.42, "oxygen_bond_angstrom": 2.209, "share_of_its_oxygens_on_Si": 0.33, "share_of_its_oxygens_on_Hf": 0.44}, "Nd": {"effective_coordination_number": 5.39, "oxygen_bond_angstrom": 2.395, "share_of_its_oxygens_on_Si": 0.29, "share_of_its_oxygens_on_Hf": 0.58}}, "Si_O_Si_bridges": 45, "oxygens_on_one_Si": 6, "O_O_bonds": 0}, "structure_from_the_learned_potentials": {"cell_angstrom": [10.5, 10.5, 29.0], "elements": "O Si O O O O O O O O O O O Si Si Si O O Si Si O O O O Si Si O Si Si O Si O Si O O O O Si O Si Si O O O Si O O O O O Si O O O O O O O Si O Si O Si O O Si Si Si Si O O O Hf O O Hf Hf O O O O O O O O O O O O Hf O O O Hf O Hf O O O O O O Hf O Hf O O Hf Hf Hf O O Hf O O O Hf Hf O O O O Hf O Hf Hf O Hf O Hf O Hf O O Hf Hf O O O Hf O O O Hf O O Nd Nd O Nd O Dy O O Dy Nd O O O Nd O Nd O O", "tags": "01100111000100001100110111110001100100111000001010010110000111100011001111121122222111212221111211212221112211212222112211212122112221122211121211111111111111111111", "positions_angstrom": [[9.02, 7.674, 5.952], [9.033, 8.682, 11.925], [3.679, 6.985, 10.202], [6.569, 7.898, 8.562], [5.704, 0.952, 7.604], [5.377, 8.275, 11.55], [9.947, 5.052, 12.579], [2.464, 1.881, 9.501], [7.184, 9.766, 6.014], [5.627, 4.313, 5.386], [6.888, 3.154, 7.271], [1.117, 3.27, 11.4], [9.786, 10.264, 5.912], [10.114, 6.482, 6.29], [3.222, 9.884, 6.232], [6.782, 3.162, 5.643], [0.105, 9.174, 11.901], [2.858, 9.035, 12.18], [4.653, 4.762, 6.652], [9.652, 3.538, 5.927], [5.906, 5.946, 10.363], [1.286, 7.229, 10.706], [3.261, 10.345, 7.784], [5.831, 2.339, 9.677], [8.673, 5.815, 13.284], [2.291, 6.371, 9.698], [1.818, 9.777, 9.949], [1.521, 8.785, 11.17], [9.175, 4.836, 8.549], [6.327, 1.685, 5.152], [5.993, 0.391, 6.08], [6.966, 10.335, 9.775], [4.427, 9.515, 11.963], [0.166, 2.249, 5.785], [3.303, 5.57, 6.228], [8.792, 5.91, 14.919], [5.41, 5.811, 7.618], [2.508, 6.942, 6.644], [4.565, 0.162, 10.806], [6.841, 0.272, 13.111], [7.652, 8.961, 9.216], [2.224, 7.022, 8.237], [3.272, 8.268, 6.152], [9.987, 6.098, 7.882], [8.67, 9.215, 6.443], [1.891, 0.118, 5.611], [8.467, 8.313, 10.462], [4.352, 3.371, 7.488], [6.546, 1.404, 11.938], [10.084, 5.055, 5.48], [0.534, 0.724, 6.315], [9.674, 4.338, 10.01], [1.067, 7.062, 5.933], [1.795, 1.736, 14.12], [9.262, 2.573, 12.168], [8.748, 9.251, 8.064], [8.274, 3.358, 5.071], [9.363, 3.619, 7.51], [5.638, 2.512, 8.077], [3.768, 3.329, 11.313], [5.979, 0.915, 10.466], [4.447, 6.001, 12.612], [10.071, 3.78, 11.503], [4.597, 10.316, 5.512], [0.81, 0.624, 7.944], [6.348, 6.304, 8.818], [2.438, 3.266, 10.448], [4.832, 6.77, 11.286], [2.168, 0.381, 8.834], [7.698, 5.417, 8.813], [8.105, 9.868, 12.569], [2.239, 4.75, 9.648], [0.19, 7.625, 18.483], [9.343, 9.034, 18.039], [7.309, 8.979, 20.268], [2.069, 0.749, 23.496], [2.084, 10.016, 19.762], [9.41, 3.612, 18.338], [3.818, 7.148, 23.928], [3.818, 9.955, 23.869], [7.317, 9.957, 23.876], [7.32, 1.898, 23.927], [3.818, 4.706, 23.874], [5.735, 1.203, 17.942], [7.334, 3.955, 19.974], [3.826, 3.477, 20.27], [9.058, 4.752, 21.92], [3.595, 5.996, 19.719], [9.067, 7.474, 22.113], [9.068, 0.752, 23.499], [5.567, 10.0, 21.915], [4.667, 3.758, 14.357], [10.451, 10.023, 14.988], [5.693, 10.274, 19.785], [0.302, 8.747, 20.256], [2.069, 6.0, 23.501], [5.885, 6.38, 18.598], [0.278, 2.289, 16.331], [9.057, 10.001, 21.915], [7.287, 1.041, 19.982], [7.316, 4.708, 23.882], [5.567, 4.752, 21.92], [5.57, 0.75, 23.5], [1.803, 4.793, 15.248], [5.4, 4.875, 19.764], [5.296, 9.133, 18.142], [3.818, 1.896, 23.926], [0.319, 3.336, 22.401], [0.302, 2.073, 18.415], [2.096, 4.651, 19.867], [2.066, 4.748, 21.918], [0.616, 6.007, 19.702], [3.82, 8.586, 22.398], [2.069, 2.221, 22.109], [5.568, 7.473, 22.115], [2.066, 9.996, 21.913], [4.108, 7.574, 18.511], [9.283, 4.931, 19.773], [0.316, 9.956, 23.866], [0.319, 7.148, 23.926], [3.852, 8.784, 20.294], [8.917, 1.163, 18.106], [0.319, 8.585, 22.397], [0.28, 0.724, 19.934], [7.318, 3.341, 22.404], [8.926, 10.224, 19.713], [7.32, 7.15, 23.929], [3.819, 3.337, 22.4], [0.336, 3.513, 20.307], [7.359, 2.522, 18.252], [0.32, 1.897, 23.926], [9.067, 6.002, 23.504], [5.571, 2.224, 22.115], [7.528, 3.717, 16.638], [2.883, 3.174, 14.908], [5.569, 6.001, 23.504], [9.068, 2.225, 22.112], [0.317, 4.706, 23.872], [9.081, 6.226, 18.258], [3.826, 2.188, 18.328], [2.048, 3.437, 18.268], [2.068, 7.47, 22.111], [1.97, 0.759, 18.072], [7.318, 8.59, 22.401], [7.28, 5.163, 12.925], [3.833, 0.79, 19.798], [2.51, 7.09, 15.126], [5.462, 9.989, 15.997], [7.286, 0.745, 14.558], [10.145, 4.73, 16.363], [5.311, 10.079, 13.26], [1.833, 0.305, 15.877], [2.139, 8.451, 18.356], [5.263, 3.716, 18.148], [5.473, 4.034, 12.421], [8.958, 8.385, 15.685], [6.741, 8.036, 15.77], [3.98, 6.652, 16.686], [3.523, 1.91, 16.318], [6.243, 5.601, 16.293], [3.301, 9.273, 15.501], [9.82, 1.542, 14.156], [8.892, 7.438, 12.942], [0.525, 7.12, 16.491]]}, "structure_after_r2SCAN": {"cell_angstrom": [10.5, 10.5, 29.0], "elements": "O Si O O O O O O O O O O O Si Si Si O O Si Si O O O O Si Si O Si Si O Si O Si O O O O Si O Si Si O O O Si O O O O O Si O O O O O O O Si O Si O Si O O Si Si Si Si O O O Hf O O Hf Hf O O O O O O O O O O O O Hf O O O Hf O Hf O O O O O O Hf O Hf O O Hf Hf Hf O O Hf O O O Hf Hf O O O O Hf O Hf Hf O Hf O Hf O Hf O O Hf Hf O O O Hf O O O Hf O O Nd Nd O Nd O Dy O O Dy Nd O O O Nd O Nd O O", "tags": "01100111000100001100110111110001100100111000001010010110000111100011001111121122222111212221111211212221112211212222112211212122112221122211121211111111111111111111", "positions_angstrom": [[9.02, 7.674, 5.952], [9.07, 8.6, 11.846], [3.69, 6.836, 10.204], [6.569, 7.898, 8.562], [5.704, 0.952, 7.604], [5.364, 8.209, 11.531], [9.914, 4.959, 12.409], [2.5, 1.865, 9.469], [7.184, 9.766, 6.014], [5.627, 4.313, 5.386], [6.888, 3.154, 7.271], [1.149, 3.199, 11.355], [9.786, 10.264, 5.912], [10.114, 6.482, 6.29], [3.222, 9.884, 6.232], [6.782, 3.162, 5.643], [0.119, 9.15, 11.821], [2.896, 9.013, 12.113], [4.653, 4.762, 6.652], [9.652, 3.538, 5.927], [5.946, 5.92, 10.372], [1.309, 7.2, 10.691], [3.261, 10.345, 7.784], [5.857, 2.329, 9.668], [8.716, 5.716, 13.19], [2.278, 6.321, 9.676], [1.827, 9.751, 9.913], [1.554, 8.761, 11.137], [9.175, 4.836, 8.549], [6.327, 1.685, 5.152], [5.993, 0.391, 6.08], [7.011, 10.319, 9.765], [4.47, 9.493, 11.937], [0.166, 2.249, 5.785], [3.303, 5.57, 6.228], [9.042, 5.695, 14.786], [5.41, 5.811, 7.618], [2.508, 6.942, 6.644], [4.612, 0.136, 10.772], [6.979, 0.262, 13.022], [7.666, 8.936, 9.212], [2.224, 7.022, 8.237], [3.272, 8.268, 6.152], [9.987, 6.098, 7.882], [8.67, 9.215, 6.443], [1.891, 0.118, 5.611], [8.492, 8.201, 10.396], [4.352, 3.371, 7.488], [6.613, 1.427, 11.898], [10.084, 5.055, 5.48], [0.534, 0.724, 6.315], [9.654, 4.216, 9.962], [1.067, 7.062, 5.933], [2.198, 1.209, 13.716], [9.355, 2.41, 12.153], [8.748, 9.251, 8.064], [8.274, 3.358, 5.071], [9.363, 3.619, 7.51], [5.638, 2.512, 8.077], [3.803, 3.387, 11.199], [6.02, 0.9, 10.443], [4.468, 5.93, 12.629], [10.082, 3.635, 11.44], [4.597, 10.316, 5.512], [0.81, 0.624, 7.944], [6.348, 6.304, 8.818], [2.448, 3.256, 10.39], [4.846, 6.7, 11.287], [2.168, 0.381, 8.834], [7.698, 5.417, 8.813], [8.159, 9.824, 12.387], [2.169, 4.711, 9.571], [0.82, 7.082, 18.041], [9.948, 8.512, 17.678], [7.946, 8.437, 19.807], [2.723, 0.178, 23.027], [2.69, 9.446, 19.287], [10.03, 3.093, 17.884], [4.472, 6.576, 23.458], [4.472, 9.383, 23.399], [7.971, 9.385, 23.407], [7.974, 1.327, 23.457], [4.473, 4.134, 23.404], [6.38, 0.63, 17.459], [7.988, 3.399, 19.5], [4.493, 2.896, 19.792], [9.712, 4.18, 21.451], [4.257, 5.416, 19.311], [9.721, 6.902, 21.643], [9.722, 0.18, 23.029], [6.221, 9.428, 21.445], [4.695, 3.555, 14.299], [10.75, 9.637, 14.684], [6.326, 9.712, 19.322], [0.966, 8.189, 19.807], [2.723, 5.428, 23.031], [6.519, 5.823, 18.141], [0.974, 1.965, 15.863], [9.711, 9.429, 21.445], [7.92, 0.509, 19.485], [7.97, 4.136, 23.412], [6.221, 4.18, 21.45], [6.224, 0.179, 23.031], [1.955, 4.326, 14.795], [6.063, 4.303, 19.296], [5.876, 8.571, 17.724], [4.472, 1.324, 23.457], [0.973, 2.765, 21.931], [0.936, 1.544, 17.992], [2.775, 4.06, 19.382], [2.72, 4.176, 21.449], [1.304, 5.404, 19.131], [4.474, 8.014, 21.928], [2.723, 1.65, 21.639], [6.223, 6.901, 21.646], [2.72, 9.425, 21.444], [4.722, 6.994, 18.099], [9.933, 4.378, 19.331], [0.97, 9.384, 23.397], [0.973, 6.576, 23.457], [4.482, 8.23, 19.847], [9.588, 0.658, 17.608], [0.973, 8.013, 21.927], [0.894, 0.215, 19.536], [7.972, 2.77, 21.934], [9.552, 9.727, 19.288], [7.974, 6.578, 23.459], [4.473, 2.765, 21.931], [1.017, 2.939, 19.819], [7.998, 2.017, 17.719], [0.974, 1.325, 23.456], [9.721, 5.43, 23.034], [6.225, 1.652, 21.645], [8.198, 3.225, 16.122], [2.976, 2.616, 14.846], [6.224, 5.429, 23.035], [9.723, 1.653, 21.643], [0.971, 4.134, 23.402], [9.663, 5.725, 17.893], [4.532, 1.618, 17.814], [2.761, 2.872, 17.729], [2.722, 6.899, 21.641], [2.401, 0.09, 17.567], [7.972, 8.019, 21.931], [7.247, 5.103, 13.065], [4.423, 0.222, 19.255], [3.1, 6.374, 14.7], [5.856, 9.468, 15.626], [7.476, 0.566, 14.485], [10.473, 4.367, 15.983], [5.443, 10.065, 13.16], [2.306, -0.408, 15.401], [2.774, 7.854, 17.916], [5.952, 3.138, 17.674], [5.494, 3.885, 12.401], [9.406, 7.976, 15.494], [7.156, 7.627, 15.382], [4.543, 6.022, 16.311], [4.045, 1.162, 15.885], [6.741, 5.193, 15.82], [3.756, 8.612, 15.006], [10.274, 1.174, 13.939], [8.941, 7.338, 12.846], [0.994, 6.702, 16.031]]}, "notes_on_the_results": {"known_limit": "Where our DFT code holds a lanthanide's 4f shell in the core, it uses pslibrary's PAW files with an added f projector. That projector was set by agreement with VASP, so a repeat in VASP isn't wholly independent. "}, "run_times": ["melt and quench of 2 cells with the learned potential PET-MAD, 64 runs (164 atoms): 2,217 to 6,336 s each on 4 vCPUs (AMD EPYC, Intel Xeon).", "r²SCAN relaxation in our DFT code, 128 runs (164 atoms): 153 to 1,060 s each on 16 vCPUs (AMD EPYC, Intel Xeon).", "HSE06 single point in our DFT code, 4 runs (164 atoms): 430 to 1,171 s each on 16 vCPUs (AMD EPYC, Intel Xeon)."]}